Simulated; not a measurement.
{"formula": "LaMgSb2", "space_group": "P4/nmm", "property": "a calculation that gave no result", "of": {"calculation": "the spins' linear response", "settings": {"transition": "Curie", "functional": "r2SCAN"}}, "method": {"name": "the spins' linear response, for the crystal as relaxed in r²SCAN+rVV10", "program": "dft"}, "notes": ["The remaining notes are on the crystal's structure and ground state.", "r²SCAN+rVV10 can give a metal moments that are too large, or that the real one lacks, and can choose the wrong order."], "structure": {"origin_choice": 2, "cell": {"a": 4.457, "c": 11.234}, "sites": [["La", "2c", 0.25, 0.25, 0.2827], ["Mg", "2a", 0.75, 0.25, 0], ["Sb", "2b", 0.75, 0.25, 0.5], ["Sb", "2c", 0.25, 0.25, 0.8323]], "relaxed_in": "r²SCAN+rVV10", "starting_structure": "a calculated one from the Alexandria database"}, "ground_state": {"method": "r²SCAN+rVV10", "program": "dft", "energy_above_hull_meV_per_atom": 62, "magnetic_order": "ferromagnetic", "kind_of_order_is_decided_in_this_method": false}, "notes_on_the_results": {"notes": ["The calculation in r²SCAN gave no ordering temperature. In this calculation the moments die, so there is nothing to couple."]}, "run_times": {"this_calculation": ["r²SCAN single point (8 atoms, 72 k-points, spin-polarised, light settings): 25 s on 4 vCPUs (Intel Xeon)."]}}